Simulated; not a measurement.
{"formula": "Cs2PdH4", "space_group": "P4_2/mnm", "property": "band gap", "method": {"name": "HSE06, without phonons or spin–orbit coupling, but for the values that name the coupling", "program": "dft", "known_error": "In our tests on nine compounds of Pd, Pt or Ir without moments, none an oxide, fluoride or chloride, HSE06 missed the measured gap by 0.3 eV on average, either way."}, "values": {"band_gap_eV": 4.22, "gap_type": "direct", "valence_top_at": "Γ", "conduction_bottom_at": "Γ", "least_direct_gap_eV": 4.22, "band_gap_with_spin_orbit_eV": 4.18}, "structure": {"cell": {"a": 6.139, "c": 8.751}, "sites": [["Cs", "4d", 0, 0.5, 0.25], ["Pd", "2a", 0, 0, 0], ["H", "4e", 0, 0, 0.1883], ["H", "4f", 0.19, 0.19, 0]], "relaxed_in": "r²SCAN+rVV10", "starting_structure": "a calculated one from the Materials Project"}, "ground_state": {"method": "r²SCAN+rVV10", "program": "dft", "energy_above_hull_meV_per_atom": 0, "band_gap_eV": 3.13, "magnetic_order": "none"}, "notes_on_the_results": {"notes": ["The gap with spin–orbit coupling is HSE06's, less the 0.04 eV that the coupling takes from the gap in r²SCAN on this structure."]}, "run_times": {"this_property": ["HSE06 single point with band energies (14 atoms, 3×3×3 k-mesh, bands at 3 k-points): 27 s on 16 vCPUs (AMD EPYC).", "r²SCAN single point, 2 runs (14 atoms): 6 s (36 k-points) and 9 s (108 k-points) on 4 vCPUs (AMD EPYC).", "r²SCAN single point with band energies, 2 runs (14 atoms, 36 k-points): 5 s (bands at 10 k-points) and 14 s (bands at 42 k-points) on 4 vCPUs (AMD EPYC).", "r²SCAN+SOC single point with band energies (14 atoms, 36 k-points, with a search for the band edges): 1.8 min on 16 vCPUs (AMD EPYC).", "Together these used 39 vCPU-minutes.", "Of these, the runs added for a study of the band edges with spin–orbit coupling used 31 vCPU-minutes."]}}